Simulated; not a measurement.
{"formula": "Tl2SiSeS2", "space_group": "P-1", "property": "effective masses", "method": {"name": "r²SCAN+rVV10 without spin–orbit coupling or phonons, as the bare bands' conductivity masses, averaged over each edge's carriers at 300 K", "program": "The DFT code and BoltzTraP2 26.3.1", "known_error": "In our tests against HSE06 with spin–orbit coupling, r²SCAN's mean masses were 8% off for the electrons of 12 semiconductors and 13% off for the holes of nine, which were mostly too light."}, "notes": ["A carrier's mass is the harmonic mean over directions.", "The distance to the next band is the least at one k-point, among the states within 0.1 eV of the edge.", "Spin–orbit coupling on its heavy atoms can change the masses markedly.", "Coordinates of k are in the reciprocal axes of the conventional cell.", "The remaining notes are on the crystal's structure and ground state.", "The gap in r²SCAN+rVV10 is typically 20 to 30% too narrow, by our tests.", "With spin–orbit coupling a gap in r²SCAN+rVV10 is usually too narrow, so it needn't be nearer the real one than the gap without."], "structure": {"cell": {"a": 6.752, "b": 6.597, "c": 8.323, "alpha": 90.84, "beta": 68.14, "gamma": 70.5}, "sites": [["Tl", "2i", 0.1197, 0.0547, 0.1588], ["Tl", "2i", 0.2509, 0.2958, 0.6129], ["Si", "2i", 0.4307, 0.4511, 0.178], ["Se", "2i", 0.2445, 0.7075, 0.4157], ["S", "2i", 0.2543, 0.5153, 0.0004], ["S", "2i", 0.5039, 0.8682, 0.7722]], "relaxed_in": "r²SCAN+rVV10", "starting_structure": "a calculated one from the Open Quantum Materials Database"}, "values": {"electron_mass_mₑ": 0.47, "electron_masses_by_direction_mₑ": {"at 18° from [01−1]": 0.26, "at 8° from [1−1−1]": 0.56, "at 2° from a": 1.4}, "electron_density_of_states_mass_mₑ": 0.89, "effective_density_of_conduction_states_at_300_K_per_cm3": 2.1e+19, "conduction_bottom_at": "near k = (−0.1, 0.19, 0.34)", "distance_to_the_next_conduction_band_eV": 0.66, "hole_mass_mₑ": 0.77, "hole_masses_by_direction_mₑ": {"at 5° from a": 0.31, "at 20° from the normal to the ac plane": 2.7, "at 18° from [01−1]": 3.4}, "hole_density_of_states_mass_mₑ": 1.8, "effective_density_of_valence_states_at_300_K_per_cm3": 6.3e+19, "valence_top_at": "near k = (0.49, 0.43, 0.07)", "distance_to_the_next_valence_band_eV": 0.13}, "ground_state": {"method": "r²SCAN+rVV10", "program": "dft", "energy_above_hull_meV_per_atom": 0, "magnetic_order": "none"}, "run_times": {"this_property": ["r²SCAN+rVV10 single point with band energies, 5 runs (12 atoms, 36 k-points): from 11 s (bands at 92 k-points) to 18 s (bands at 320 k-points) on 16 vCPUs (Intel Xeon), summing to 75 s.", "r²SCAN+rVV10 single point with band energies (12 atoms, 36 k-points, bands at 2 k-points): 13 s on 4 vCPUs (Intel Xeon).", "BoltzTraP2, band interpolation and Boltzmann transport (12 atoms, 5 bands, 598 irreducible k-points): 6 s on 4 vCPUs (AMD EPYC).", "Together these used 21 vCPU-minutes."]}}